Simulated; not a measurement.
{"formula": "TlU(AsO4)2", "space_group": "P-3m1", "property": "band gap", "method": {"name": "HSE06, without phonons or spin–orbit coupling", "program": "dft", "known_error": "We have no test on such magnets, and in our tests on four magnetic dioxides of actinides HSE06 missed the measured gap by 0.3 eV on average."}, "notes": ["The least direct gap is taken within one spin.", "Spin–orbit coupling, which is left out, may narrow this gap.", "In our tests on 202 insulators with thallium, it took 0.15 eV off the gap in the median, and up to 1.0.", "The remaining notes are on the crystal's structure and ground state.", "The ground state's moments on uranium are the spins alone, without the orbital moments that spin–orbit coupling brings. The real moments on uranium, and their order, may be quite different, or they may vanish.", "r²SCAN+U can choose the wrong magnetic order, or give one to a crystal that really has none."], "caution": "The crystal's structure or ground state is in some doubt; see the notes after the results.", "values": {"band_gap_eV": 3.63, "gap_type": "indirect, but nearly direct", "valence_top_at": "L", "conduction_bottom_at": "M", "least_direct_gap_eV": 3.64, "least_direct_gap_at": "L", "band_gap_with_spin_orbit_eV": null, "sizes_of_the_largest_moments_within_atomic_spheres_μB": {"U": 0.88}}, "structure": {"cell": {"a": 5.658, "c": 7.915}, "sites": [["Tl", "1a", 0, 0, 0], ["U", "1b", 0, 0, 0.5], ["As", "2d", "1/3", "2/3", 0.2499], ["O", "2d", "1/3", "2/3", 0.0445], ["O", "6i", 0.174, 0.826, 0.3381]], "relaxed_in": "r²SCAN+U (U = 1 eV on uranium)", "starting_structure": "a calculated one from the Alexandria database"}, "ground_state": {"method": "r²SCAN+U", "program": "dft", "energy_above_hull_meV_per_atom": 37, "band_gap_eV": 2.36, "band_gap_with_spin_orbit_eV": 2.16, "magnetic_order": "ferromagnetic", "kind_of_order_is_decided_in_this_method": false}, "notes_on_the_results": {"notes": ["Both edges belong to the majority spin.", "HSE06 with spin–orbit coupling isn't set up here for magnets. The change that the coupling makes in r²SCAN+U would leave a gap of 3.43 eV, but what it does to this partly filled shell there needn't hold in HSE06.", "The remaining notes are on the crystal's structure and ground state.", "The magnetic order is undecided, since the lowest states are too close to rank with confidence.", "The gap depends on the order: in r²SCAN+U and on the same k-points, another state, with opposed spins and no net moment, has a gap that is 0.11 eV wider."]}, "run_times": {"this_property": ["HSE06 single point with band energies, 2 runs (12 atoms, 36 k-points, bands at 3 k-points, spin-polarised): 97 s to 1.7 min each on 16 vCPUs (Intel Xeon).", "PBEsol+U single point, 2 runs (12 atoms, 18 k-points, spin-polarised): 12 to 17 s each on 4 vCPUs (Intel Xeon).", "PBEsol+U search for the lowest filling of the orbitals (12 atoms, 18 k-points, spin-polarised, light settings): 2.0 min on 4 vCPUs (Intel Xeon).", "Together these used 63 vCPU-minutes."]}}